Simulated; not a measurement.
{"formula": "Cs2Mg2S3", "space_group": "C2/m", "property": "refractive index and optical absorption", "method": {"name": "r²SCAN+rVV10 by independent particles, moved to HSE06's gap, without excitons, local fields, phonons or spin–orbit coupling", "program": "dft", "known_error": "In our tests on 54 crystals with direct gaps over 1.2 eV, it missed the refractive index measured below the gap by 3% on average, while Abbe numbers were about a quarter too high, and absorption near the edge was often only half the measured."}, "notes": ["The onsets share the error of HSE06's gap. In our tests on 150 semiconductors to which it gave 1 to 4 eV, HSE06 missed the measured gap by 0.3 eV on average, and was up to about 1 eV too narrow in ionic ones.", "The remaining notes are on the crystal's structure and ground state.", "The gap in r²SCAN+rVV10 is typically 20 to 30% too narrow, by our tests."], "structure": {"cell": {"a": 13.685, "b": 4.159, "c": 8.591, "beta": 123.27}, "sites": [["Cs", "4i", 0.4294, 0, 0.6446], ["Mg", "4i", 0.1916, 0, 0.0658], ["S", "2a", 0, 0, 0], ["S", "4i", 0.1955, 0, 0.7775]], "relaxed_in": "r²SCAN+rVV10", "starting_structure": "a calculated one from the Alexandria database"}, "values": {"refractive_index_at_long_wavelengths": 1.94, "electronic_permittivity": 3.75, "refractive_index_at_589_nm": 2.0, "refractive_index_at_589_nm_by_polarisation": {"nearly perpendicular to the bc plane": 1.99, "along b": 1.99, "at 7° from c": 2.01}, "birefringence_at_long_wavelengths": 0.024, "birefringence_at_589_nm": 0.023, "abbe_number": 22, "onset_of_direct_absorption_at_1_per_μm_eV": 4.15, "onset_above_band_gap_eV": 0.68, "onset_of_direct_absorption_at_10_per_μm_eV": 4.67, "direct_absorption_at_589_nm_per_μm": 0, "efficiency_of_an_ideal_solar_cell_0.5_μm_thick_by_direct_absorption_percent": 0.3}, "ground_state": {"method": "r²SCAN+rVV10", "program": "dft", "energy_above_hull_meV_per_atom": 22, "magnetic_order": "none"}, "notes_on_the_results": {"notes": ["Every transition is moved up by 0.53 eV, which makes the least direct gap 3.51 eV, as in HSE06. The band gap in HSE06 is 3.47 eV, and without phonons nothing is absorbed between the two.", "The transition across r²SCAN+rVV10's least direct gap, at Γ, is weak: its Kane energy 2|p|²/m is 0.52 eV, as a mean over polarisations. The first transition at that point whose mean Kane energy is 1 eV or more lies 0.61 eV higher.", "Direct absorption that is under 1 per μm, but can still matter in a thick piece, begins at the least direct gap of 3.51 eV.", "Some polarisation reaches 1 per μm at 3.65 eV, and at 4.31 eV all of them do, a spread of 0.66 eV. The first polarisation lies along b and the last along b, 0° apart. In between, the strongest absorption falls back to 0.93 per μm, at 4.12 eV.", "Up to 11 eV, the mean ε₂, smoothed by 0.1 eV, has a peak of 6.0 at 7.0 eV."]}, "run_times": {"this_property": ["HSE06 single point with band energies (7 atoms, 54 k-points, bands at 3 k-points): 23 s on 16 vCPUs (Intel Xeon).", "r²SCAN+rVV10 single point with independent-particle optics (7 atoms, 96 k-points, 48-point k-mesh for the optics, 65 bands, k·p interpolation between the k-points): 31 s on 4 vCPUs (Intel Xeon).", "r²SCAN+rVV10 single point with independent-particle optics (7 atoms, 96 k-points, 1 k-point for the optics, 16 empty bands): 30 s on 4 vCPUs (Intel Xeon).", "Together these used 10 vCPU-minutes."]}}